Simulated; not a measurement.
{"formula": "C14H19N3", "space_group": "P2_1", "property": "band gap", "method": {"name": "HSE06, without phonons or spin–orbit coupling, but for the values that name the coupling", "program": "dft", "known_error": "In our tests on crystals of molecules or rare-gas atoms, HSE06's gap was 2 to 4.6 eV narrower than our G₀W₀'s and 3.8 narrower than one measured band gap, though 0.3 above one edge of absorption."}, "notes": ["HSE06's band edges were sought on its k-mesh, at points where the ground state's bands lie at or near their edges, and where its own levels pointed to a narrower gap. So a place that symmetry doesn't fix is usually taken from those bands, and is only rough.", "Coordinates of k are in the reciprocal axes of the conventional cell."], "structure": {"cell": {"a": 7.721, "b": 5.772, "c": 13.718, "beta": 94.95}, "sites": [["C", "2a", 0.0046, 0, 0.236], ["C", "2a", 0.133, 0.5588, 0.0498], ["C", "2a", 0.1349, 0.3969, 0.2641], ["C", "2a", 0.1487, 0.5481, 0.4364], ["C", "2a", 0.1761, 0.7911, 0.7874], ["C", "2a", 0.1979, 0.5307, 0.5361], ["C", "2a", 0.1993, 0.3799, 0.3714], ["C", "2a", 0.2602, 0.5845, 0.8067], ["C", "2a", 0.2785, 0.3663, 0.1936], ["C", "2a", 0.2972, 0.3434, 0.5719], ["C", "2a", 0.3015, 0.1946, 0.4081], ["C", "2a", 0.3184, 0.2309, 0.0304], ["C", "2a", 0.3493, 0.1757, 0.5078], ["C", "2a", 0.4144, 0.5585, 0.211], ["H", "2a", 0.0451, 0.6407, 0.0975], ["H", "2a", 0.0683, 0.6924, 0.4091], ["H", "2a", 0.0587, 0.5212, 0.9803], ["H", "2a", 0.0746, 0.5662, 0.2517], ["H", "2a", 0.1256, 0.9106, 0.2541], ["H", "2a", 0.1582, 0.6632, 0.5856], ["H", "2a", 0.2152, 0.9707, 0.7907], ["H", "2a", 0.2345, 0.6852, 0.0345], ["H", "2a", 0.2523, 0.2107, 0.9573], ["H", "2a", 0.3323, 0.3286, 0.6498], ["H", "2a", 0.3428, 0.2002, 0.2111], ["H", "2a", 0.3454, 0.0624, 0.3596], ["H", "2a", 0.3526, 0.0588, 0.0593], ["H", "2a", 0.3535, 0.7298, 0.2075], ["H", "2a", 0.3949, 0.5563, 0.8317], ["H", "2a", 0.4279, 0.0298, 0.5348], ["H", "2a", 0.4405, 0.327, 0.0226], ["H", "2a", 0.4865, 0.5399, 0.2825], ["H", "2a", 0.5073, 0.5534, 0.1554], ["N", "2a", 0.0069, 0.7331, 0.7598], ["N", "2a", 0.1462, 0.4028, 0.792], ["N", "2a", 0.2027, 0.3445, 0.0929]], "relaxed_in": "r²SCAN+rVV10", "starting_structure": "a measured one from the Crystallography Open Database"}, "values": {"band_gap_eV": 4.3, "gap_type": "indirect", "valence_top_at": "zone-boundary point k = (0.5, 0, −0.5)", "conduction_bottom_at": "Γ", "least_direct_gap_eV": 4.38, "least_direct_gap_at": "near k = (0.18, 0, −0.11)", "band_gap_with_spin_orbit_eV": 4.3}, "ground_state": {"method": "r²SCAN+rVV10", "program": "dft", "energy_above_hull_meV_per_atom": 158, "band_gap_eV": 3.22, "magnetic_order": "none"}, "notes_on_the_results": {"notes": ["Spin–orbit coupling doesn't change the gap in r²SCAN on this structure, and so is taken not to change HSE06's.", "The remaining notes are on the crystal's structure and ground state.", "Its volume ends 6% smaller than in the measured structure from which it began. The calculation leaves out thermal and zero-point expansion."]}, "run_times": {"this_property": ["HSE06 single point with band energies (72 atoms, 12 k-points, bands at 7 k-points): 1.7 min on 16 vCPUs (Intel Xeon).", "r²SCAN single point, 2 runs (72 atoms): 12 s (18 k-points) and 35 s (80 k-points) on 16 vCPUs (Intel Xeon).", "r²SCAN single point with band energies, 2 runs (72 atoms, 18 k-points): 37 s (bands at 57 k-points) and 50 s (bands at 89 k-points) on 16 vCPUs (Intel Xeon).", "r²SCAN+SOC single point with band energies (72 atoms, 18 k-points, with a search for the band edges over many further k-points): 3.9 min on 16 vCPUs (Intel Xeon).", "Together these used 2.1 vCPU-hours.", "Of these, the runs added for a study of the band edges with spin–orbit coupling (methods run: r²SCAN, r²SCAN+SOC) used 98 vCPU-minutes.", "A calculation may also rest on runs that weren't added for it."]}}